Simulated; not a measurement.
{"material": "amorphous Si₀.₈Al₀.₂O₁.₉ on GaN", "family": "amorphous insulators on GaN and silicon carbide", "design": {"channel": "GaN", "host": "Si", "guest": "Al", "share": 0.2, "nitrogen": 0}, "what": "one periodic stack of amorphous Si₀.₈Al₀.₂O₁.₉ and GaN(0001), with two interfaces", "formula": "Al8Ga120H18N120O85Si32", "method": "Quenched from the melt with the learned potential PET-MAD, and partly relaxed in r²SCAN with the channel's inner planes held. The barriers use this stack's line-up, HSE06 edges for the channel, and dielectric-dependent PBE0 edges for the vibrating glass. The channel is two mirrored halves, whose backs are capped with hydrogen and face each other across a gap.", "check_against_measurements": {"summary": "Barriers for holes were compared with 18 photoemission values from three groups, mostly of simple oxides on GaN. A change of insulator within one group's values was 0.63 eV off, against 1.03 eV for predicting no change, but among the metal oxides alone it was hardly better than predicting no change. Barriers for electrons failed the same check (1.6 eV off, no better than no change), and oxynitrides, the interface's own dipole and the other properties are unchecked.", "properties": {"barrier for holes": {"bar": "missed, with an error in a change of 0.63 eV, where 0.5 was allowed and predicting no change gives 1.03", "least_change_taken_as_resolved": "0.65 eV"}}, "failed": {"barrier for electrons": "an error in a change of 1.63 eV, against a bar of 0.50 and 1.60 for predicting no change"}}, "known_limit": "Against 12 measured cases on GaN and SiC, ten of this method's conduction edges were within about 0.8 eV, as often high as low. MgO's was about 3 eV too low, and that of an oxide of Al and Ti 1.5 eV too high. So a change in the barrier for electrons between insulators was no better than predicting none.", "caveats": ["By our own rule, a cell is partly crystallised if its cations' strongest Bragg peak is over half a perfect crystal's. Glassy ones have 0.15 to 0.4 of it, and some lie between.", "The hybrid's gaps of these glasses can miss those of real films by about 2 eV either way. Silica's is 9.9 eV against a measured 8.9 (Afanas'ev and Stesmans, 2000), and MgO's barriers on GaN are 2.3 eV for holes and 0.1 for electrons, against a measured 1.2 and 2.8 (Supardan and colleagues, 2019)."], "against_photoemission": "This very pair wasn't compared. In the check's SiO₂ on GaN, the barrier for holes is within 0.1 eV of the median of 2 series of measurements (whose values span 1.2 eV). This design may miss by another amount.", "quench_ps": 13.8, "partly_crystallised": false, "strongest_bragg_peak_of_the_cations": 0.245, "barriers_ev": {"electrons": 3.028, "holes": 2.795}, "r2scan_gap_at_one_k_point_ev": 1.402, "largest_force_left_ev_angstrom": 0.131, "structure_from_learned_potential": {"lattice_angstrom": [[9.567, 5.524, 0.0], [-9.567, 5.524, 0.0], [0.0, 0.0, 47.147]], "sites_fractional": [["Ga", 0.9949, 0.4847, 0.5981], ["Ga", 0.1707, 0.8298, 0.5991], ["Ga", 0.0021, 0.0006, 0.5896], ["Ga", 0.1705, 0.3313, 0.5935], ["Ga", 0.3333, 0.6622, 0.5886], ["Ga", 0.332, 0.1623, 0.5962], ["Ga", 0.503, 0.4953, 0.5953], ["Ga", 0.6663, 0.8254, 0.5962], ["Ga", 0.5092, 0.9998, 0.597], ["Ga", 0.6694, 0.3316, 0.5973], ["Ga", 0.8343, 0.6595, 0.5978], ["Ga", 0.8351, 0.1799, 0.5953], ["N", 0.1645, 0.662, 0.5823], ["N", 0.3371, 0.9949, 0.584], ["N", 0.1676, 0.1632, 0.5795], ["N", 0.3369, 0.4984, 0.5801], ["N", 0.5018, 0.8301, 0.5815], ["N", 0.496, 0.3274, 0.5813], ["N", 0.6718, 0.6641, 0.5819], ["N", 0.8331, 0.0033, 0.5837], ["N", 0.6637, 0.1661, 0.5806], ["N", 0.8375, 0.4977, 0.5821], ["N", 0.0024, 0.8312, 0.5839], ["N", 0.0087, 0.3336, 0.5798], ["Ga", 0.1641, 0.6655, 0.5405], ["Ga", 0.3342, 0.9993, 0.5416], ["Ga", 0.1682, 0.1675, 0.5389], ["Ga", 0.334, 0.4986, 0.5391], ["Ga", 0.5014, 0.8348, 0.5398], ["Ga", 0.4997, 0.3322, 0.5406], ["Ga", 0.6676, 0.6659, 0.5407], ["Ga", 0.8322, 0.0014, 0.5404], ["Ga", 0.6659, 0.1675, 0.5402], ["Ga", 0.8336, 0.4988, 0.5411], ["Ga", 0.0001, 0.8308, 0.5407], ["Ga", 0.0011, 0.3343, 0.5397], ["N", 0.0, 0.5, 0.5264], ["N", 0.1667, 0.8333, 0.5264], ["N", 0.0, 0.0, 0.5264], ["N", 0.1667, 0.3333, 0.5264], ["N", 0.3333, 0.6667, 0.5264], ["N", 0.3333, 0.1667, 0.5264], ["N", 0.5, 0.5, 0.5264], ["N", 0.6667, 0.8333, 0.5264], ["N", 0.5, 0.0, 0.5264], ["N", 0.6667, 0.3333, 0.5264], ["N", 0.8333, 0.6667, 0.5264], ["N", 0.8333, 0.1667, 0.5264], ["Ga", 0.0, 0.5, 0.4849], ["Ga", 0.1667, 0.8333, 0.4849], ["Ga", 0.0, 0.0, 0.4849], ["Ga", 0.1667, 0.3333, 0.4849], ["Ga", 0.3333, 0.6667, 0.4849], ["Ga", 0.3333, 0.1667, 0.4849], ["Ga", 0.5, 0.5, 0.4849], ["Ga", 0.6667, 0.8333, 0.4849], ["Ga", 0.5, 0.0, 0.4849], ["Ga", 0.6667, 0.3333, 0.4849], ["Ga", 0.8333, 0.6667, 0.4849], ["Ga", 0.8333, 0.1667, 0.4849], ["N", 0.1667, 0.6667, 0.4714], ["N", 0.3333, 1.0, 0.4714], ["N", 0.1667, 0.1667, 0.4714], ["N", 0.3333, 0.5, 0.4714], ["N", 0.5, 0.8333, 0.4714], ["N", 0.5, 0.3333, 0.4714], ["N", 0.6667, 0.6667, 0.4714], ["N", 0.8333, 1.0, 0.4714], ["N", 0.6667, 0.1667, 0.4714], ["N", 0.8333, 0.5, 0.4714], ["N", 0.0, 0.8333, 0.4714], ["N", 1.0, 0.3333, 0.4714], ["Ga", 0.1667, 0.6667, 0.4298], ["Ga", 0.3333, 1.0, 0.4298], ["Ga", 0.1667, 0.1667, 0.4298], ["Ga", 0.3333, 0.5, 0.4298], ["Ga", 0.5, 0.8333, 0.4298], ["Ga", 0.5, 0.3333, 0.4298], ["Ga", 0.6667, 0.6667, 0.4298], ["Ga", 0.8333, 1.0, 0.4298], ["Ga", 0.6667, 0.1667, 0.4298], ["Ga", 0.8333, 0.5, 0.4298], ["Ga", 0.0, 0.8333, 0.4298], ["Ga", 1.0, 0.3333, 0.4298], ["N", 0.0, 0.5, 0.4163], ["N", 0.1667, 0.8333, 0.4163], ["N", 0.0, 0.0, 0.4163], ["N", 0.1667, 0.3333, 0.4163], ["N", 0.3333, 0.6667, 0.4163], ["N", 0.3333, 0.1667, 0.4163], ["N", 0.5, 0.5, 0.4163], ["N", 0.6667, 0.8333, 0.4163], ["N", 0.5, 0.0, 0.4163], ["N", 0.6667, 0.3333, 0.4163], ["N", 0.8333, 0.6667, 0.4163], ["N", 0.8333, 0.1667, 0.4163], ["Ga", 0.0, 0.5, 0.3748], ["Ga", 0.1667, 0.8333, 0.3748], ["Ga", 0.0, 0.0, 0.3748], ["Ga", 0.1667, 0.3333, 0.3748], ["Ga", 0.3333, 0.6667, 0.3748], ["Ga", 0.3333, 0.1667, 0.3748], ["Ga", 0.5, 0.5, 0.3748], ["Ga", 0.6667, 0.8333, 0.3748], ["Ga", 0.5, 0.0, 0.3748], ["Ga", 0.6667, 0.3333, 0.3748], ["Ga", 0.8333, 0.6667, 0.3748], ["Ga", 0.8333, 0.1667, 0.3748], ["N", 0.1667, 0.6667, 0.3612], ["N", 0.3333, 1.0, 0.3612], ["N", 0.1667, 0.1667, 0.3612], ["N", 0.3333, 0.5, 0.3612], ["N", 0.5, 0.8333, 0.3612], ["N", 0.5, 0.3333, 0.3612], ["N", 0.6667, 0.6667, 0.3612], ["N", 0.8333, 1.0, 0.3612], ["N", 0.6667, 0.1667, 0.3612], ["N", 0.8333, 0.5, 0.3612], ["N", 0.0, 0.8333, 0.3612], ["N", 1.0, 0.3333, 0.3612], ["H", 0.3333, 1.0, 0.3395], ["H", 0.1667, 0.1667, 0.3395], ["H", 0.3333, 0.5, 0.3395], ["H", 0.5, 0.8333, 0.3395], ["H", 0.6667, 0.6667, 0.3395], ["H", 0.6667, 0.1667, 0.3395], ["H", 0.8333, 0.5, 0.3395], ["H", 0.0, 0.8333, 0.3395], ["H", 1.0, 0.3333, 0.3395], ["Ga", 0.0088, 0.5114, 1.0], ["Ga", 0.1772, 0.8419, 0.0017], ["Ga", 0.0038, 0.0017, 0.0061], ["Ga", 0.1844, 0.3429, 0.0016], ["Ga", 0.3452, 0.6811, 0.0006], ["Ga", 0.331, 0.1741, 0.0], ["Ga", 0.4917, 0.4916, 0.0008], ["Ga", 0.6693, 0.8369, 0.0019], ["Ga", 0.5044, 0.0091, 0.9997], ["Ga", 0.6685, 0.3375, 1.0], ["Ga", 0.8291, 0.6658, 0.9948], ["Ga", 0.8457, 0.1742, 0.9977], ["N", 0.1752, 0.6751, 0.0141], ["N", 0.3383, 0.0062, 0.0153], ["N", 0.1637, 0.1684, 0.0158], ["N", 0.3396, 0.5149, 0.0154], ["N", 0.5081, 0.8471, 0.0149], ["N", 0.5026, 0.332, 0.0151], ["N", 0.6653, 0.6627, 0.0122], ["N", 0.8383, 0.0049, 0.0137], ["N", 0.6779, 0.1735, 0.0118], ["N", 0.8376, 0.5064, 0.0122], ["N", 0.0007, 0.831, 0.0112], ["N", 0.0118, 0.343, 0.0119], ["Ga", 0.1683, 0.6674, 0.0552], ["Ga", 0.3347, 0.001, 0.0555], ["Ga", 0.1678, 0.1678, 0.0565], ["Ga", 0.3347, 0.5025, 0.0559], ["Ga", 0.5003, 0.8353, 0.0554], ["Ga", 0.5003, 0.3328, 0.0555], ["Ga", 0.6666, 0.6651, 0.0542], ["Ga", 0.8327, 0.0012, 0.0556], ["Ga", 0.668, 0.1674, 0.0541], ["Ga", 0.8335, 0.5012, 0.054], ["Ga", 0.9994, 0.8307, 0.0549], ["Ga", 0.0015, 0.3347, 0.0542], ["N", 0.0, 0.5, 0.0687], ["N", 0.1667, 0.8333, 0.0687], ["N", 0.0, 0.0, 0.0687], ["N", 0.1667, 0.3333, 0.0687], ["N", 0.3333, 0.6667, 0.0687], ["N", 0.3333, 0.1667, 0.0687], ["N", 0.5, 0.5, 0.0687], ["N", 0.6667, 0.8333, 0.0687], ["N", 0.5, 0.0, 0.0687], ["N", 0.6667, 0.3333, 0.0687], ["N", 0.8333, 0.6667, 0.0687], ["N", 0.8333, 0.1667, 0.0687], ["Ga", 0.0, 0.5, 0.1102], ["Ga", 0.1667, 0.8333, 0.1102], ["Ga", 0.0, 0.0, 0.1102], ["Ga", 0.1667, 0.3333, 0.1102], ["Ga", 0.3333, 0.6667, 0.1102], ["Ga", 0.3333, 0.1667, 0.1102], ["Ga", 0.5, 0.5, 0.1102], ["Ga", 0.6667, 0.8333, 0.1102], ["Ga", 0.5, 0.0, 0.1102], ["Ga", 0.6667, 0.3333, 0.1102], ["Ga", 0.8333, 0.6667, 0.1102], ["Ga", 0.8333, 0.1667, 0.1102], ["N", 0.1667, 0.6667, 0.1238], ["N", 0.3333, 1.0, 0.1238], ["N", 0.1667, 0.1667, 0.1238], ["N", 0.3333, 0.5, 0.1238], ["N", 0.5, 0.8333, 0.1238], ["N", 0.5, 0.3333, 0.1238], ["N", 0.6667, 0.6667, 0.1238], ["N", 0.8333, 1.0, 0.1238], ["N", 0.6667, 0.1667, 0.1238], ["N", 0.8333, 0.5, 0.1238], ["N", 0.0, 0.8333, 0.1238], ["N", 1.0, 0.3333, 0.1238], ["Ga", 0.1667, 0.6667, 0.1653], ["Ga", 0.3333, 1.0, 0.1653], ["Ga", 0.1667, 0.1667, 0.1653], ["Ga", 0.3333, 0.5, 0.1653], ["Ga", 0.5, 0.8333, 0.1653], ["Ga", 0.5, 0.3333, 0.1653], ["Ga", 0.6667, 0.6667, 0.1653], ["Ga", 0.8333, 1.0, 0.1653], ["Ga", 0.6667, 0.1667, 0.1653], ["Ga", 0.8333, 0.5, 0.1653], ["Ga", 0.0, 0.8333, 0.1653], ["Ga", 1.0, 0.3333, 0.1653], ["N", 0.0, 0.5, 0.1788], ["N", 0.1667, 0.8333, 0.1788], ["N", 0.0, 0.0, 0.1788], ["N", 0.1667, 0.3333, 0.1788], ["N", 0.3333, 0.6667, 0.1788], ["N", 0.3333, 0.1667, 0.1788], ["N", 0.5, 0.5, 0.1788], ["N", 0.6667, 0.8333, 0.1788], ["N", 0.5, 0.0, 0.1788], ["N", 0.6667, 0.3333, 0.1788], ["N", 0.8333, 0.6667, 0.1788], ["N", 0.8333, 0.1667, 0.1788], ["Ga", 0.0, 0.5, 0.2203], ["Ga", 0.1667, 0.8333, 0.2203], ["Ga", 0.0, 0.0, 0.2203], ["Ga", 0.1667, 0.3333, 0.2203], ["Ga", 0.3333, 0.6667, 0.2203], ["Ga", 0.3333, 0.1667, 0.2203], ["Ga", 0.5, 0.5, 0.2203], ["Ga", 0.6667, 0.8333, 0.2203], ["Ga", 0.5, 0.0, 0.2203], ["Ga", 0.6667, 0.3333, 0.2203], ["Ga", 0.8333, 0.6667, 0.2203], ["Ga", 0.8333, 0.1667, 0.2203], ["N", 0.1667, 0.6667, 0.2339], ["N", 0.3333, 1.0, 0.2339], ["N", 0.1667, 0.1667, 0.2339], ["N", 0.3333, 0.5, 0.2339], ["N", 0.5, 0.8333, 0.2339], ["N", 0.5, 0.3333, 0.2339], ["N", 0.6667, 0.6667, 0.2339], ["N", 0.8333, 1.0, 0.2339], ["N", 0.6667, 0.1667, 0.2339], ["N", 0.8333, 0.5, 0.2339], ["N", 0.0, 0.8333, 0.2339], ["N", 1.0, 0.3333, 0.2339], ["H", 0.3333, 1.0, 0.2556], ["H", 0.1667, 0.1667, 0.2556], ["H", 0.3333, 0.5, 0.2556], ["H", 0.5, 0.8333, 0.2556], ["H", 0.6667, 0.6667, 0.2556], ["H", 0.6667, 0.1667, 0.2556], ["H", 0.8333, 0.5, 0.2556], ["H", 0.0, 0.8333, 0.2556], ["H", 1.0, 0.3333, 0.2556], ["O", 0.456, 0.3176, 0.8281], ["Si", 0.9544, 0.147, 0.6801], ["O", 0.498, 0.6281, 0.8458], ["O", 0.815, 0.4287, 0.6715], ["O", 0.0251, 0.5658, 0.9627], ["O", 0.472, 0.3134, 0.7677], ["Al", 0.9247, 0.3779, 0.6565], ["O", 0.1455, 0.5646, 0.8406], ["O", 0.0796, 0.215, 0.8584], ["O", 0.2243, 0.8325, 0.9585], ["Al", 0.45, 0.4714, 0.822], ["Si", 0.3294, 0.1688, 0.7696], ["O", 0.7936, 0.052, 0.9123], ["O", 0.7485, 0.8103, 0.7146], ["O", 0.6589, 0.8533, 0.8137], ["Si", 0.8948, 0.5264, 0.7704], ["Si", 0.2207, 0.2255, 0.6505], ["O", 0.1779, 0.3197, 0.6313], ["Al", 0.3488, 0.4187, 0.9442], ["O", 0.7472, 0.5217, 0.7741], ["Si", 0.3232, 0.9099, 0.7918], ["O", 0.31, 0.6886, 0.66], ["O", 0.7647, 0.7154, 0.8417], ["O", 0.8486, 0.3004, 0.6237], ["O", 0.2158, 0.8128, 0.8167], ["O", 0.3921, 0.7374, 0.7174], ["O", 0.1735, 0.804, 0.6373], ["O", 0.5927, 0.5375, 0.7346], ["O", 0.9128, 0.9719, 0.7589], ["O", 0.8701, 0.6616, 0.7038], ["Si", 0.0498, 0.0677, 0.8409], ["O", 0.3251, 0.0536, 0.9173], ["O", 0.6248, 0.3736, 0.6318], ["O", 0.258, 0.8574, 0.7614], ["O", 0.2031, 0.4367, 0.9439], ["O", 0.7993, 0.5026, 0.9194], ["O", 0.7359, 0.2441, 0.9287], ["Si", 0.5867, 0.4824, 0.7657], ["O", 0.736, 0.1067, 0.7902], ["Si", 0.4803, 0.9647, 0.86], ["Si", 0.8979, 0.7659, 0.8631], ["O", 0.2407, 0.4776, 0.8867], ["O", 0.5084, 0.5719, 0.9474], ["O", 0.0815, 0.124, 0.6689], ["Al", 0.0925, 0.3743, 0.8362], ["O", 0.6801, 0.9752, 0.7386], ["Si", 0.655, 0.7726, 0.8424], ["O", 0.5497, 0.7895, 0.9156], ["O", 0.9378, 0.3092, 0.8199], ["O", 0.9936, 0.3066, 0.6789], ["Si", 0.6542, 0.9481, 0.6512], ["Si", 0.6214, 0.9758, 0.8073], ["O", 0.6659, 0.844, 0.964], ["Si", 0.0809, 0.6678, 0.827], ["Si", 0.5274, 0.73, 0.9478], ["Si", 0.3839, 0.2098, 0.9053], ["O", 0.9831, 0.5918, 0.8004], ["O", 0.8315, 0.724, 0.8949], ["Si", 0.862, 0.6681, 0.9248], ["O", 0.386, 0.7098, 0.9628], ["Al", 0.3257, 0.6176, 0.8556], ["O", 0.5302, 0.5439, 0.7909], ["O", 0.8106, 0.0602, 0.6612], ["Si", 0.4178, 0.7118, 0.6852], ["Si", 0.4754, 0.486, 0.6636], ["O", 0.2669, 0.1308, 0.6324], ["Si", 0.8125, 0.9556, 0.7305], ["Si", 0.7379, 0.4907, 0.6532], ["Si", 0.2817, 0.944, 0.7313], ["Si", 0.3265, 0.0044, 0.9503], ["Si", 0.8789, 0.2546, 0.7881], ["O", 0.5466, 0.3036, 0.9105], ["O", 0.3066, 0.301, 0.9149], ["O", 0.3581, 0.0759, 0.7957], ["O", 0.0612, 0.5289, 0.6369], ["O", 0.6374, 0.3651, 0.9632], ["O", 0.9684, 0.0538, 0.812], ["O", 0.168, 0.6227, 0.9159], ["O", 0.2489, 0.0721, 0.9674], ["O", 0.6089, 0.034, 0.8379], ["O", 0.6604, 0.8251, 0.6344], ["Al", 0.2465, 0.3211, 0.8763], ["O", 0.1968, 0.085, 0.8319], ["O", 0.0312, 0.748, 0.9233], ["O", 0.8561, 0.3645, 0.7706], ["O", 0.9968, 0.7028, 0.8518], ["O", 0.4651, 0.5973, 0.6843], ["O", 0.4663, 0.9046, 0.7938], ["O", 0.3328, 0.3436, 0.9772], ["O", 0.559, 0.877, 0.6807], ["O", 0.3348, 0.2191, 0.8726], ["O", 0.4804, 0.5295, 0.6316], ["O", 0.5782, 0.0145, 0.6331], ["Si", 0.1421, 0.4655, 0.9159], ["O", 0.8373, 0.6348, 0.636], ["Si", 0.1559, 0.6737, 0.6554], ["O", 0.3866, 0.7957, 0.8587], ["Si", 0.8555, 0.2018, 0.9286], ["O", 0.4016, 0.0533, 0.8536], ["O", 0.3528, 0.3302, 0.671], ["O", 0.9926, 0.606, 0.7435], ["O", 0.4772, 0.0405, 0.962], ["O", 0.688, 0.8732, 0.8696], ["Si", 0.6501, 0.9309, 0.8981], ["Al", 0.5291, 0.9128, 0.7192], ["Al", 0.7068, 0.6403, 0.7082], ["O", 0.8987, 0.1886, 0.9605], ["O", 0.9894, 0.3284, 0.9106], ["O", 0.6344, 0.5223, 0.6755], ["O", 0.5543, 0.0016, 0.8909], ["O", 0.9225, 0.0874, 0.7119], ["O", 0.1395, 0.8476, 0.7147], ["O", 0.8226, 0.6955, 0.9562], ["Si", 0.6822, 0.3538, 0.9315], ["O", 0.1884, 0.1712, 0.7791], ["O", 0.2776, 0.4264, 0.8379], ["Si", 0.0172, 0.6839, 0.712], ["O", 0.084, 0.6346, 0.6866], ["Si", 0.1142, 0.6874, 0.9405], ["Si", 0.0185, 0.1013, 0.7783], ["Si", 0.3601, 0.16, 0.839], ["O", 0.9806, 0.9368, 0.8622], ["O", 0.9983, 0.2345, 0.7726], ["O", 0.4344, 0.9974, 0.7189], ["O", 0.284, 0.0864, 0.7405]]}, "structure_after_r2scan": {"lattice_angstrom": [[9.567, 5.524, 0.0], [-9.567, 5.524, 0.0], [0.0, 0.0, 47.147]], "sites_fractional": [["Ga", 0.9928, 0.4856, 0.5976], ["Ga", 0.1668, 0.8286, 0.5987], ["Ga", 0.0012, 0.0004, 0.5901], ["Ga", 0.167, 0.3299, 0.5932], ["Ga", 0.3315, 0.6612, 0.5892], ["Ga", 0.3278, 0.1615, 0.5962], ["Ga", 0.4994, 0.4935, 0.595], ["Ga", 0.6628, 0.8249, 0.5963], ["Ga", 0.5047, 0.9983, 0.5965], ["Ga", 0.6666, 0.3289, 0.5973], ["Ga", 0.8302, 0.6579, 0.5977], ["Ga", 0.8322, 0.1782, 0.595], ["N", 0.1628, 0.6615, 0.5825], ["N", 0.333, 0.9943, 0.584], ["N", 0.1653, 0.1631, 0.5792], ["N", 0.3336, 0.4969, 0.5801], ["N", 0.499, 0.8294, 0.5813], ["N", 0.4933, 0.3258, 0.5813], ["N", 0.6681, 0.6634, 0.5821], ["N", 0.831, 0.002, 0.5839], ["N", 0.6606, 0.1637, 0.5803], ["N", 0.8342, 0.4966, 0.5821], ["N", 0.9989, 0.8296, 0.5838], ["N", 0.0051, 0.3333, 0.5798], ["Ga", 0.1642, 0.6655, 0.5406], ["Ga", 0.3337, 0.9995, 0.5417], ["Ga", 0.168, 0.1674, 0.5388], ["Ga", 0.3336, 0.4987, 0.5392], ["Ga", 0.5008, 0.8345, 0.5398], ["Ga", 0.4992, 0.3319, 0.5406], ["Ga", 0.6672, 0.6658, 0.5408], ["Ga", 0.832, 0.0012, 0.5406], ["Ga", 0.6653, 0.1673, 0.5401], ["Ga", 0.8331, 0.4987, 0.5411], ["Ga", 0.9997, 0.8308, 0.5408], ["Ga", 0.0008, 0.3343, 0.5397], ["N", 0.0, 0.5, 0.5264], ["N", 0.1667, 0.8333, 0.5264], ["N", 0.0, 0.0, 0.5264], ["N", 0.1667, 0.3333, 0.5264], ["N", 0.3333, 0.6667, 0.5264], ["N", 0.3333, 0.1667, 0.5264], ["N", 0.5, 0.5, 0.5264], ["N", 0.6667, 0.8333, 0.5264], ["N", 0.5, 0.0, 0.5264], ["N", 0.6667, 0.3333, 0.5264], ["N", 0.8333, 0.6667, 0.5264], ["N", 0.8333, 0.1667, 0.5264], ["Ga", 0.0, 0.5, 0.4849], ["Ga", 0.1667, 0.8333, 0.4849], ["Ga", 0.0, 0.0, 0.4849], ["Ga", 0.1667, 0.3333, 0.4849], ["Ga", 0.3333, 0.6667, 0.4849], ["Ga", 0.3333, 0.1667, 0.4849], ["Ga", 0.5, 0.5, 0.4849], ["Ga", 0.6667, 0.8333, 0.4849], ["Ga", 0.5, 0.0, 0.4849], ["Ga", 0.6667, 0.3333, 0.4849], ["Ga", 0.8333, 0.6667, 0.4849], ["Ga", 0.8333, 0.1667, 0.4849], ["N", 0.1667, 0.6667, 0.4714], ["N", 0.3333, 1.0, 0.4714], ["N", 0.1667, 0.1667, 0.4714], ["N", 0.3333, 0.5, 0.4714], ["N", 0.5, 0.8333, 0.4714], ["N", 0.5, 0.3333, 0.4714], ["N", 0.6667, 0.6667, 0.4714], ["N", 0.8333, 1.0, 0.4714], ["N", 0.6667, 0.1667, 0.4714], ["N", 0.8333, 0.5, 0.4714], ["N", 0.0, 0.8333, 0.4714], ["N", 1.0, 0.3333, 0.4714], ["Ga", 0.1667, 0.6667, 0.4298], ["Ga", 0.3333, 1.0, 0.4298], ["Ga", 0.1667, 0.1667, 0.4298], ["Ga", 0.3333, 0.5, 0.4298], ["Ga", 0.5, 0.8333, 0.4298], ["Ga", 0.5, 0.3333, 0.4298], ["Ga", 0.6667, 0.6667, 0.4298], ["Ga", 0.8333, 1.0, 0.4298], ["Ga", 0.6667, 0.1667, 0.4298], ["Ga", 0.8333, 0.5, 0.4298], ["Ga", 0.0, 0.8333, 0.4298], ["Ga", 1.0, 0.3333, 0.4298], ["N", 0.0, 0.5, 0.4163], ["N", 0.1667, 0.8333, 0.4163], ["N", 0.0, 0.0, 0.4163], ["N", 0.1667, 0.3333, 0.4163], ["N", 0.3333, 0.6667, 0.4163], ["N", 0.3333, 0.1667, 0.4163], ["N", 0.5, 0.5, 0.4163], ["N", 0.6667, 0.8333, 0.4163], ["N", 0.5, 0.0, 0.4163], ["N", 0.6667, 0.3333, 0.4163], ["N", 0.8333, 0.6667, 0.4163], ["N", 0.8333, 0.1667, 0.4163], ["Ga", 0.0, 0.5, 0.3748], ["Ga", 0.1667, 0.8333, 0.3748], ["Ga", 0.0, 0.0, 0.3748], ["Ga", 0.1667, 0.3333, 0.3748], ["Ga", 0.3333, 0.6667, 0.3748], ["Ga", 0.3333, 0.1667, 0.3748], ["Ga", 0.5, 0.5, 0.3748], ["Ga", 0.6667, 0.8333, 0.3748], ["Ga", 0.5, 0.0, 0.3748], ["Ga", 0.6667, 0.3333, 0.3748], ["Ga", 0.8333, 0.6667, 0.3748], ["Ga", 0.8333, 0.1667, 0.3748], ["N", 0.1667, 0.6667, 0.3612], ["N", 0.3333, 1.0, 0.3612], ["N", 0.1667, 0.1667, 0.3612], ["N", 0.3333, 0.5, 0.3612], ["N", 0.5, 0.8333, 0.3612], ["N", 0.5, 0.3333, 0.3612], ["N", 0.6667, 0.6667, 0.3612], ["N", 0.8333, 1.0, 0.3612], ["N", 0.6667, 0.1667, 0.3612], ["N", 0.8333, 0.5, 0.3612], ["N", 0.0, 0.8333, 0.3612], ["N", 1.0, 0.3333, 0.3612], ["H", 0.3333, 1.0, 0.3395], ["H", 0.1667, 0.1667, 0.3395], ["H", 0.3333, 0.5, 0.3395], ["H", 0.5, 0.8333, 0.3395], ["H", 0.6667, 0.6667, 0.3395], ["H", 0.6667, 0.1667, 0.3395], ["H", 0.8333, 0.5, 0.3395], ["H", 0.0, 0.8333, 0.3395], ["H", 1.0, 0.3333, 0.3395], ["Ga", 0.0048, 0.508, 0.9995], ["Ga", 0.1733, 0.8377, 0.0014], ["Ga", 0.0015, 0.0005, 0.0054], ["Ga", 0.1828, 0.3424, 0.0012], ["Ga", 0.3417, 0.677, 0.0009], ["Ga", 0.3296, 0.1713, 0.9997], ["Ga", 0.4878, 0.487, 0.0021], ["Ga", 0.6646, 0.8322, 0.0003], ["Ga", 0.501, 0.0063, 0.999], ["Ga", 0.6653, 0.336, 0.9998], ["Ga", 0.8263, 0.6637, 0.9952], ["Ga", 0.8412, 0.172, 0.9973], ["N", 0.1716, 0.6718, 0.0138], ["N", 0.335, 0.0029, 0.0149], ["N", 0.1629, 0.1675, 0.0151], ["N", 0.3364, 0.5119, 0.0161], ["N", 0.5056, 0.8446, 0.0144], ["N", 0.4991, 0.3282, 0.0155], ["N", 0.6619, 0.6601, 0.0122], ["N", 0.8343, 0.0015, 0.0128], ["N", 0.6738, 0.1712, 0.0116], ["N", 0.8347, 0.5041, 0.0123], ["N", 0.9987, 0.83, 0.0114], ["N", 0.0088, 0.3401, 0.0115], ["Ga", 0.1678, 0.6669, 0.0551], ["Ga", 0.3344, 0.0006, 0.0553], ["Ga", 0.1677, 0.1678, 0.0562], ["Ga", 0.3339, 0.502, 0.0563], ["Ga", 0.5003, 0.8352, 0.0551], ["Ga", 0.5, 0.3322, 0.0558], ["Ga", 0.6662, 0.6652, 0.0542], ["Ga", 0.8319, 0.0006, 0.0551], ["Ga", 0.6672, 0.167, 0.054], ["Ga", 0.8331, 0.5008, 0.0541], ["Ga", 0.9994, 0.8307, 0.0549], ["Ga", 0.0013, 0.3345, 0.0541], ["N", 0.0, 0.5, 0.0687], ["N", 0.1667, 0.8333, 0.0687], ["N", 0.0, 0.0, 0.0687], ["N", 0.1667, 0.3333, 0.0687], ["N", 0.3333, 0.6667, 0.0687], ["N", 0.3333, 0.1667, 0.0687], ["N", 0.5, 0.5, 0.0687], ["N", 0.6667, 0.8333, 0.0687], ["N", 0.5, 0.0, 0.0687], ["N", 0.6667, 0.3333, 0.0687], ["N", 0.8333, 0.6667, 0.0687], ["N", 0.8333, 0.1667, 0.0687], ["Ga", 0.0, 0.5, 0.1102], ["Ga", 0.1667, 0.8333, 0.1102], ["Ga", 0.0, 0.0, 0.1102], ["Ga", 0.1667, 0.3333, 0.1102], ["Ga", 0.3333, 0.6667, 0.1102], ["Ga", 0.3333, 0.1667, 0.1102], ["Ga", 0.5, 0.5, 0.1102], ["Ga", 0.6667, 0.8333, 0.1102], ["Ga", 0.5, 0.0, 0.1102], ["Ga", 0.6667, 0.3333, 0.1102], ["Ga", 0.8333, 0.6667, 0.1102], ["Ga", 0.8333, 0.1667, 0.1102], ["N", 0.1667, 0.6667, 0.1238], ["N", 0.3333, 1.0, 0.1238], ["N", 0.1667, 0.1667, 0.1238], ["N", 0.3333, 0.5, 0.1238], ["N", 0.5, 0.8333, 0.1238], ["N", 0.5, 0.3333, 0.1238], ["N", 0.6667, 0.6667, 0.1238], ["N", 0.8333, 1.0, 0.1238], ["N", 0.6667, 0.1667, 0.1238], ["N", 0.8333, 0.5, 0.1238], ["N", 0.0, 0.8333, 0.1238], ["N", 1.0, 0.3333, 0.1238], ["Ga", 0.1667, 0.6667, 0.1653], ["Ga", 0.3333, 1.0, 0.1653], ["Ga", 0.1667, 0.1667, 0.1653], ["Ga", 0.3333, 0.5, 0.1653], ["Ga", 0.5, 0.8333, 0.1653], ["Ga", 0.5, 0.3333, 0.1653], ["Ga", 0.6667, 0.6667, 0.1653], ["Ga", 0.8333, 1.0, 0.1653], ["Ga", 0.6667, 0.1667, 0.1653], ["Ga", 0.8333, 0.5, 0.1653], ["Ga", 0.0, 0.8333, 0.1653], ["Ga", 1.0, 0.3333, 0.1653], ["N", 0.0, 0.5, 0.1788], ["N", 0.1667, 0.8333, 0.1788], ["N", 0.0, 0.0, 0.1788], ["N", 0.1667, 0.3333, 0.1788], ["N", 0.3333, 0.6667, 0.1788], ["N", 0.3333, 0.1667, 0.1788], ["N", 0.5, 0.5, 0.1788], ["N", 0.6667, 0.8333, 0.1788], ["N", 0.5, 0.0, 0.1788], ["N", 0.6667, 0.3333, 0.1788], ["N", 0.8333, 0.6667, 0.1788], ["N", 0.8333, 0.1667, 0.1788], ["Ga", 0.0, 0.5, 0.2203], ["Ga", 0.1667, 0.8333, 0.2203], ["Ga", 0.0, 0.0, 0.2203], ["Ga", 0.1667, 0.3333, 0.2203], ["Ga", 0.3333, 0.6667, 0.2203], ["Ga", 0.3333, 0.1667, 0.2203], ["Ga", 0.5, 0.5, 0.2203], ["Ga", 0.6667, 0.8333, 0.2203], ["Ga", 0.5, 0.0, 0.2203], ["Ga", 0.6667, 0.3333, 0.2203], ["Ga", 0.8333, 0.6667, 0.2203], ["Ga", 0.8333, 0.1667, 0.2203], ["N", 0.1667, 0.6667, 0.2339], ["N", 0.3333, 1.0, 0.2339], ["N", 0.1667, 0.1667, 0.2339], ["N", 0.3333, 0.5, 0.2339], ["N", 0.5, 0.8333, 0.2339], ["N", 0.5, 0.3333, 0.2339], ["N", 0.6667, 0.6667, 0.2339], ["N", 0.8333, 1.0, 0.2339], ["N", 0.6667, 0.1667, 0.2339], ["N", 0.8333, 0.5, 0.2339], ["N", 0.0, 0.8333, 0.2339], ["N", 1.0, 0.3333, 0.2339], ["H", 0.3333, 1.0, 0.2556], ["H", 0.1667, 0.1667, 0.2556], ["H", 0.3333, 0.5, 0.2556], ["H", 0.5, 0.8333, 0.2556], ["H", 0.6667, 0.6667, 0.2556], ["H", 0.6667, 0.1667, 0.2556], ["H", 0.8333, 0.5, 0.2556], ["H", 0.0, 0.8333, 0.2556], ["H", 1.0, 0.3333, 0.2556], ["O", 0.4045, 0.3129, 0.8268], ["Si", 0.9377, 0.1403, 0.6802], ["O", 0.4745, 0.6235, 0.8452], ["O", 0.8032, 0.4246, 0.6714], ["O", 0.0137, 0.5583, 0.9622], ["O", 0.4531, 0.314, 0.7681], ["Al", 0.9108, 0.3718, 0.6562], ["O", 0.1125, 0.5686, 0.8436], ["O", 0.0737, 0.2229, 0.8559], ["O", 0.211, 0.8257, 0.9577], ["Al", 0.415, 0.4735, 0.8191], ["Si", 0.3092, 0.1716, 0.77], ["O", 0.7753, 0.0518, 0.9109], ["O", 0.7336, 0.8052, 0.7137], ["O", 0.6338, 0.8499, 0.8135], ["Si", 0.8764, 0.5281, 0.7712], ["Si", 0.2039, 0.2185, 0.6505], ["O", 0.1601, 0.3113, 0.631], ["Al", 0.3385, 0.4135, 0.9428], ["O", 0.728, 0.522, 0.7741], ["Si", 0.3002, 0.9108, 0.7934], ["O", 0.294, 0.6811, 0.6598], ["O", 0.742, 0.7157, 0.8427], ["O", 0.8372, 0.2929, 0.6237], ["O", 0.192, 0.8137, 0.8178], ["O", 0.3733, 0.7277, 0.7173], ["O", 0.1609, 0.7999, 0.6371], ["O", 0.5743, 0.531, 0.7337], ["O", 0.8943, 0.9659, 0.7588], ["O", 0.8538, 0.6561, 0.7032], ["Si", 0.0258, 0.0662, 0.8403], ["O", 0.3114, 0.0371, 0.9162], ["O", 0.6163, 0.3687, 0.6315], ["O", 0.2337, 0.8599, 0.7631], ["O", 0.1875, 0.4233, 0.9427], ["O", 0.7744, 0.5009, 0.9181], ["O", 0.7214, 0.2455, 0.9266], ["Si", 0.5686, 0.4832, 0.7654], ["O", 0.7139, 0.1049, 0.7888], ["Si", 0.4642, 0.9678, 0.8584], ["Si", 0.8742, 0.7728, 0.8643], ["O", 0.2206, 0.4593, 0.8853], ["O", 0.4941, 0.5675, 0.9386], ["O", 0.0638, 0.1165, 0.6687], ["Al", 0.0707, 0.3827, 0.8358], ["O", 0.6596, 0.9643, 0.7386], ["Si", 0.6292, 0.7686, 0.8423], ["O", 0.5247, 0.7992, 0.916], ["O", 0.9147, 0.3051, 0.8198], ["O", 0.9789, 0.3004, 0.6788], ["Si", 0.6375, 0.9418, 0.6515], ["Si", 0.6024, 0.9765, 0.807], ["O", 0.6529, 0.8263, 0.9625], ["Si", 0.0547, 0.6715, 0.8286], ["Si", 0.5126, 0.7211, 0.9456], ["Si", 0.3628, 0.1935, 0.905], ["O", 0.96, 0.5952, 0.8015], ["O", 0.8168, 0.7327, 0.8968], ["Si", 0.8484, 0.6664, 0.9249], ["O", 0.3729, 0.6916, 0.9629], ["Al", 0.3038, 0.6203, 0.8507], ["O", 0.5123, 0.548, 0.7896], ["O", 0.7939, 0.0536, 0.6615], ["Si", 0.4012, 0.7045, 0.6852], ["Si", 0.4603, 0.4786, 0.6635], ["O", 0.2513, 0.1263, 0.6317], ["Si", 0.7938, 0.9485, 0.7304], ["Si", 0.7255, 0.4863, 0.6532], ["Si", 0.2624, 0.9425, 0.7324], ["Si", 0.3203, 0.9964, 0.9495], ["Si", 0.8578, 0.2531, 0.7879], ["O", 0.5231, 0.2958, 0.9116], ["O", 0.2771, 0.2747, 0.9166], ["O", 0.3367, 0.0801, 0.7974], ["O", 0.0466, 0.5257, 0.6372], ["O", 0.6274, 0.3609, 0.9634], ["O", 0.9444, 0.0515, 0.8115], ["O", 0.1592, 0.6157, 0.9154], ["O", 0.253, 0.0753, 0.9663], ["O", 0.5975, 0.0402, 0.8374], ["O", 0.644, 0.8193, 0.6345], ["Al", 0.2134, 0.2939, 0.8812], ["O", 0.1643, 0.0633, 0.8326], ["O", 0.0165, 0.7344, 0.9219], ["O", 0.8391, 0.3668, 0.7708], ["O", 0.9742, 0.7129, 0.8527], ["O", 0.451, 0.5921, 0.6836], ["O", 0.4447, 0.9085, 0.7945], ["O", 0.3377, 0.3523, 0.9765], ["O", 0.5404, 0.8705, 0.6808], ["O", 0.3114, 0.2068, 0.8728], ["O", 0.4658, 0.5188, 0.6312], ["O", 0.5616, 0.0079, 0.6333], ["Si", 0.1291, 0.457, 0.9148], ["O", 0.8235, 0.6304, 0.6359], ["Si", 0.1412, 0.6703, 0.6557], ["O", 0.3722, 0.7987, 0.8559], ["Si", 0.8382, 0.2002, 0.9276], ["O", 0.3854, 0.0549, 0.8512], ["O", 0.3359, 0.3235, 0.671], ["O", 0.9756, 0.6074, 0.7443], ["O", 0.4696, 0.0267, 0.9609], ["O", 0.6611, 0.8694, 0.8694], ["Si", 0.628, 0.9333, 0.8974], ["Al", 0.5084, 0.9037, 0.7195], ["Al", 0.6906, 0.6345, 0.7077], ["O", 0.8798, 0.1858, 0.9595], ["O", 0.9738, 0.3232, 0.9096], ["O", 0.6192, 0.5152, 0.6752], ["O", 0.5346, 0.0056, 0.8896], ["O", 0.9041, 0.0819, 0.7121], ["O", 0.1206, 0.8476, 0.7155], ["O", 0.8193, 0.6941, 0.9571], ["Si", 0.6642, 0.3514, 0.931], ["O", 0.166, 0.1688, 0.7791], ["O", 0.2491, 0.4618, 0.8272], ["Si", 0.0013, 0.6828, 0.7125], ["O", 0.0717, 0.6362, 0.6872], ["Si", 0.102, 0.6789, 0.9398], ["Si", 0.9957, 0.0983, 0.778], ["Si", 0.3307, 0.151, 0.8362], ["O", 0.9492, 0.9437, 0.8633], ["O", 0.974, 0.2297, 0.7718], ["O", 0.4131, 0.9874, 0.7202], ["O", 0.2699, 0.0882, 0.741]]}, "definitions": "The barrier for holes is the channel's valence edge less the insulator's, and that for electrons is the insulator's conduction edge less the channel's. By our own rule, the glass's valence edge passes over one filled level for every 20 anions, which in oxides usually puts it 0.2 to 0.7 eV under the highest, and with nitrogen can put it further. Its conduction edge passes over up to as many empty levels that are spread over fewer than ten atoms.", "run_times": ["r²SCAN and HSE06 on the channel's crystal (4 atoms): 11 s on 16 vCPUs (Intel Xeon).", "melt, quench and vibrations of the glass with PET-MAD, 6 runs (116 atoms): 2,184 to 2,346 s each on 4 vCPUs (AMD EPYC).", "r²SCAN relaxation of the glass in the DFT code, 6 runs (116 atoms): 107 to 225 s each on 16 vCPUs (AMD EPYC, Intel Xeon).", "levels of the glass in the DFT code, once with HSE06 and twice with dielectric-dependent PBE0, 6 runs (116 atoms): 189 to 423 s each on 16 vCPUs (AMD EPYC).", "melt and quench of the insulator on the channel with PET-MAD, 10 runs (293 atoms): 692 to 1,812 s each on 16 vCPUs (AMD EPYC, Intel Xeon).", "r²SCAN relaxation of the stack in the DFT code, 10 runs (383 atoms): 244 to 848 s each on 16 vCPUs (AMD EPYC, Intel Xeon)."]}